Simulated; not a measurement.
{"formula": "BaSr4Ir", "space_group": "C2/m", "property": "plasma frequency and Fermi velocity", "method": {"name": "r²SCAN", "program": "The DFT code and BoltzTraP2 26.3.1", "known_error": "In our tests on 28 metals, its plasma frequencies missed the measured ones by 13% in the median and were mostly too high, most of all in the magnets Fe and FeSn, at 1.7 and 2.6 times the measured."}, "notes": ["BoltzTraP2 interpolated the bands from 2107 irreducible k-points. The sums over the Fermi surface are at 300 K, without spin–orbit coupling. The plasma frequency is Drude's, unscreened. All electrons are taken to have one mean free path λ, which isn't calculated. Correlations that make electrons heavier are left out.", "These are the figures of the magnetic order that is given, and can change much with that order.", "The remaining notes are on the crystal's structure and ground state.", "r²SCAN can give a metal moments that are too large, or that the real one lacks, and can choose the wrong order."], "values": {"plasma_frequency_eV": 1.53, "rms_fermi_velocity_1e5_m_per_s": 2.71, "resistivity_times_mean_free_path_1e-16_ohm_m2": 62.5, "lowest_plasma_frequency_eV": 1.39, "highest_plasma_frequency_eV": 1.69, "resistivity_times_mean_free_path_along_best_axis_1e-16_ohm_m2": 49.5, "resistivity_times_mean_free_path_along_worst_axis_1e-16_ohm_m2": 73.5, "spin_polarisation_of_current_percent": -12}, "structure": {"cell": {"a": 19.897, "b": 8.416, "c": 7.136, "beta": 104.86}, "sites": [["Ba", "4i", 0.1985, 0, 0.1744], ["Sr", "4g", 0, 0.2741, 0], ["Sr", "4i", 0.3263, 0, 0.7716], ["Sr", "8j", 0.1027, 0.2576, 0.6112], ["Ir", "4i", 0.4737, 0, 0.6472]], "relaxed_in": "r²SCAN", "starting_structure": "a calculated one from the Alexandria database"}, "ground_state": {"method": "r²SCAN", "program": "dft", "energy_above_hull_meV_per_atom": 82, "magnetic_order": "ferromagnetic", "kind_of_order_is_decided_in_this_method": false}, "notes_on_the_results": {"notes": ["The plasma frequency is 1.69 eV along c, 1.49 normal to the bc plane and 1.39 along b, with a root mean square of 1.53.", "The resistivity times λ is 49.5 × 10⁻¹⁶ Ω m² at 2° from c, 70.7 along b and 73.5 at 2° from the normal to the bc plane, with a harmonic mean of 62.5.", "The mean plasma frequency is 1.01 eV for the majority spin and 1.14 eV for the minority spin, which add in squares. In these sums the two spins have 0.28 and 0.30 states per eV and atom, with root-mean-square velocities of 2.59 and 2.83 × 10⁵ m/s. With one relaxation time, the current's spin polarisation is 12%, in favour of the minority spin."]}, "run_times": {"this_property": ["r²SCAN single point with band energies, 12 runs (12 atoms, 160 k-points, spin-polarised): from 52 s (bands at 40 k-points) to 3.7 min (bands at 702 k-points) on 16 vCPUs, summing to 24 min.", "BoltzTraP2, band interpolation and Boltzmann transport, 5 runs (12 atoms): from 3 s (16 bands, 290 irreducible k-points) to 26 s (17 bands, 2,107 irreducible k-points) on 4 vCPUs (Intel Xeon), summing to 45 s.", "Together these used 6.5 vCPU-hours."]}}